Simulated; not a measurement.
{"formula": "LiNi2Br6", "space_group": "C2/m", "property": "magnetic ground state among collinear orders", "method": {"name": "r²SCAN+U+rVV10 (U = 2.4 eV on Ni)", "program": "dft", "known_error": "On oxides and halides with a U in our tests, it told rightly whether a magnet has a net moment or is an antiferromagnet in 158 of 184, missed measured ordered moments by 0.3 μB on average, and gave an order to 10 of 11 that really have none. Its competing phases and elements may have used any of our builds. Put on one zero, their energies agreed within 0.13 meV per atom in nine of ten, but about one magnetic run in fifty ended in another state."}, "notes": ["The moments are spins alone, and a site's is that within a sphere whose radius is about 0.4 of its atom's shortest bond.", "A label such as Br2 counts that element's sites, in the structure's order.", "The polarisation is averaged over about 0.1 eV.", "Moments that are too large can reverse the polarisation's sign, as they do in iron."], "caution": "Some of these results are doubtful; see the notes after them.", "structure": {"cell": {"a": 12.283, "b": 3.633, "c": 10.209, "beta": 112.72}, "sites": [["Li", "2a", 0, 0, 0], ["Ni", "4i", 0.3314, 0, 0.6674], ["Br", "4i", 0.014, 0, 0.2619], ["Br", "4i", 0.3273, 0, 0.4171], ["Br", "4i", 0.3253, 0, 0.9071]], "relaxed_in": "r²SCAN+U+rVV10 (U = 2.4 eV on Ni)", "starting_structure": "a calculated one from the Alexandria database"}, "values": {"magnetic_order": "ferromagnetic", "kind_of_order_is_decided_in_this_method": true, "net_moment_μB_per_formula_unit": 3.06, "magnetisation_T": 0.17, "site_moments_μB": {"Ni": 1.54, "Br2": 0.08, "Br3": -0.11}, "spin_polarisation_at_fermi_level_percent": 74, "list_of_orders": [{"order": "parallel spins", "energy_meV_per_magnetic_atom": 0}, {"order": "spins opposed in none of the Ni–Ni pairs at 3.63 Å, none at 3.70 Å, all at 6.31 Å and all at 6.45 Å", "energy_meV_per_magnetic_atom": 8.4}, {"order": "spins opposed in none of the Ni–Ni pairs at 3.63 Å, none at 3.70 Å, half at 6.31 Å and none at 6.45 Å", "energy_meV_per_magnetic_atom": 12.5}, {"order": "spins opposed in none of the Ni–Ni pairs at 3.63 Å, all at 3.70 Å, all at 6.31 Å and none at 6.45 Å", "energy_meV_per_magnetic_atom": 13.1}, {"order": "spins opposed in all of the Ni–Ni pairs at 3.63 Å, half at 3.70 Å, all at 6.31 Å and none at 6.45 Å", "energy_meV_per_magnetic_atom": 26}]}, "ground_state": {"method": "r²SCAN+U+rVV10", "program": "dft", "energy_above_hull_meV_per_atom": 81}, "notes_on_the_results": {"notes": ["By their coarse meshes of k-points, the list's energies can be several meV off.", "This is the lowest state found from 19 collinear starts. The list's distances and energies, per Ni, are from rougher runs with fewer k-points, on the structure relaxed from parallel spins. With the two compared states relaxed and with the full k-points, the best other state of short period lies 7.5 meV per Ni higher. An order that turns over less often, as with two layers up and two down, or unevenly, as with one spin in four, lies closer to parallel spins, at +6.2 meV per Ni with the full k-points, but isn't counted as the best other state. The list leaves out further states, from +13.8 up.", "The electrons with a U may settle in several states, and this is the lowest that a search found in this cell.", "The minority spin has a gap of 2.35 eV, with the Fermi level within 0.05 eV of its lower edge.", "The crystal comes out as a metal with its U, which suits insulators: a U favours moments, and an order of charges or orbitals that would open a gap can be missed."]}}